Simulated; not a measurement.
{"material": "amorphous Sc₀.₉B₀.₁O₁.₅ on 4H-SiC", "family": "amorphous insulators on GaN and silicon carbide", "design": {"channel": "4H-SiC", "host": "Sc", "guest": "B", "share": 0.1, "nitrogen": 0}, "what": "one periodic stack of amorphous Sc₀.₉B₀.₁O₁.₅ and 4H-SiC(0001), with two interfaces", "formula": "Sc36B4C120H24O72Si120", "method": "Quenched from the melt with the learned potential PET-MAD, and partly relaxed in r²SCAN with the channel's inner planes held. The barriers use this stack's line-up, HSE06 edges for the channel, and dielectric-dependent PBE0 edges for the vibrating glass. The channel is two mirrored halves, whose backs are capped with hydrogen and face each other across a gap.", "check_against_measurements": {"summary": "Barriers for holes were compared with 18 photoemission values from three groups, mostly of simple oxides on GaN. A change of insulator within one group's values was 0.63 eV off, against 1.03 eV for predicting no change, but among the metal oxides alone it was hardly better than predicting no change. Barriers for electrons failed the same check (1.6 eV off, no better than no change), and oxynitrides, the interface's own dipole and the other properties are unchecked.", "properties": {"barrier for holes": {"bar": "missed, with an error in a change of 0.63 eV, where 0.5 was allowed and predicting no change gives 1.03", "least_change_taken_as_resolved": "0.65 eV"}}, "failed": {"barrier for electrons": "an error in a change of 1.63 eV, against a bar of 0.50 and 1.60 for predicting no change"}}, "known_limit": "Against 12 measured cases on GaN and SiC, ten of this method's conduction edges were within about 0.8 eV, as often high as low. MgO's was about 3 eV too low, and that of an oxide of Al and Ti 1.5 eV too high. So a change in the barrier for electrons between insulators was no better than predicting none.", "caveats": ["By our own rule, a cell is partly crystallised if its cations' strongest Bragg peak is over half a perfect crystal's. Glassy ones have 0.15 to 0.4 of it, and some lie between.", "The hybrid's gaps of these glasses can miss those of real films by about 2 eV either way. Silica's is 9.9 eV against a measured 8.9 (Afanas'ev and Stesmans, 2000), and MgO's barriers on GaN are 2.3 eV for holes and 0.1 for electrons, against a measured 1.2 and 2.8 (Supardan and colleagues, 2019)."], "quench_ps": 13.8, "partly_crystallised": false, "strongest_bragg_peak_of_the_cations": 0.246, "barriers_ev": {"electrons": 0.954, "holes": 1.958}, "r2scan_gap_at_one_k_point_ev": 2.703, "largest_force_left_ev_angstrom": 0.099, "structure_from_learned_potential": {"lattice_angstrom": [[9.228, 5.328, 0.0], [-9.228, 5.328, 0.0], [0.0, 0.0, 43.744]], "sites_fractional": [["Si", 0.0065, 0.5043, 0.6275], ["Si", 0.1721, 0.8336, 0.6269], ["Si", 0.0017, 0.0043, 0.6269], ["Si", 0.1676, 0.3342, 0.6276], ["Si", 0.3371, 0.6669, 0.6259], ["Si", 0.3359, 0.1691, 0.6263], ["Si", 0.5024, 0.5012, 0.6274], ["Si", 0.6662, 0.8344, 0.624], ["Si", 0.5059, 0.9994, 0.6247], ["Si", 0.6711, 0.3365, 0.6266], ["Si", 0.8376, 0.6701, 0.6286], ["Si", 0.8343, 0.17, 0.6271], ["C", 0.1708, 0.6682, 0.612], ["C", 0.3376, 0.0017, 0.6127], ["C", 0.1688, 0.1682, 0.6123], ["C", 0.3354, 0.4996, 0.6126], ["C", 0.5007, 0.8325, 0.6102], ["C", 0.5033, 0.3355, 0.6125], ["C", 0.6699, 0.6679, 0.6128], ["C", 0.8343, 0.0024, 0.6121], ["C", 0.6689, 0.1693, 0.6121], ["C", 0.838, 0.5038, 0.6132], ["C", 0.0042, 0.8364, 0.6135], ["C", 0.0016, 0.3356, 0.6126], ["Si", 0.167, 0.6666, 0.569], ["Si", 0.3338, 0.0002, 0.5691], ["Si", 0.1669, 0.167, 0.5692], ["Si", 0.3334, 0.4996, 0.5692], ["Si", 0.4997, 0.8329, 0.5679], ["Si", 0.5004, 0.3338, 0.5692], ["Si", 0.6672, 0.6665, 0.5692], ["Si", 0.8337, 0.0008, 0.5689], ["Si", 0.6673, 0.1674, 0.5689], ["Si", 0.8343, 0.5009, 0.5695], ["Si", 0.0006, 0.8337, 0.5696], ["Si", 0.0002, 0.3338, 0.5694], ["C", 0.1667, 0.5, 0.5546], ["C", 0.3333, 0.8333, 0.5546], ["C", 0.1667, 1.0, 0.5546], ["C", 0.3333, 0.3333, 0.5546], ["C", 0.5, 0.6667, 0.5546], ["C", 0.5, 0.1667, 0.5546], ["C", 0.6667, 0.5, 0.5546], ["C", 0.8333, 0.8333, 0.5546], ["C", 0.6667, 1.0, 0.5546], ["C", 0.8333, 0.3333, 0.5546], ["C", 0.0, 0.6667, 0.5546], ["C", 0.0, 0.1667, 0.5546], ["Si", 0.1667, 0.5, 0.5114], ["Si", 0.3333, 0.8333, 0.5114], ["Si", 0.1667, 1.0, 0.5114], ["Si", 0.3333, 0.3333, 0.5114], ["Si", 0.5, 0.6667, 0.5114], ["Si", 0.5, 0.1667, 0.5114], ["Si", 0.6667, 0.5, 0.5114], ["Si", 0.8333, 0.8333, 0.5114], ["Si", 0.6667, 1.0, 0.5114], ["Si", 0.8333, 0.3333, 0.5114], ["Si", 0.0, 0.6667, 0.5114], ["Si", 0.0, 0.1667, 0.5114], ["C", 0.1667, 0.6667, 0.4969], ["C", 0.3333, 0.0, 0.4969], ["C", 0.1667, 0.1667, 0.4969], ["C", 0.3333, 0.5, 0.4969], ["C", 0.5, 0.8333, 0.4969], ["C", 0.5, 0.3333, 0.4969], ["C", 0.6667, 0.6667, 0.4969], ["C", 0.8333, 0.0, 0.4969], ["C", 0.6667, 0.1667, 0.4969], ["C", 0.8333, 0.5, 0.4969], ["C", 0.0, 0.8333, 0.4969], ["C", 0.0, 0.3333, 0.4969], ["Si", 0.1667, 0.6667, 0.4538], ["Si", 0.3333, 0.0, 0.4538], ["Si", 0.1667, 0.1667, 0.4538], ["Si", 0.3333, 0.5, 0.4538], ["Si", 0.5, 0.8333, 0.4538], ["Si", 0.5, 0.3333, 0.4538], ["Si", 0.6667, 0.6667, 0.4538], ["Si", 0.8333, 0.0, 0.4538], ["Si", 0.6667, 0.1667, 0.4538], ["Si", 0.8333, 0.5, 0.4538], ["Si", 0.0, 0.8333, 0.4538], ["Si", 0.0, 0.3333, 0.4538], ["C", 1.0, 0.5, 0.4395], ["C", 0.1667, 0.8333, 0.4395], ["C", 0.0, 0.0, 0.4395], ["C", 0.1667, 0.3333, 0.4395], ["C", 0.3333, 0.6667, 0.4395], ["C", 0.3333, 0.1667, 0.4395], ["C", 0.5, 0.5, 0.4395], ["C", 0.6667, 0.8333, 0.4395], ["C", 0.5, 1.0, 0.4395], ["C", 0.6667, 0.3333, 0.4395], ["C", 0.8333, 0.6667, 0.4395], ["C", 0.8333, 0.1667, 0.4395], ["Si", 1.0, 0.5, 0.3962], ["Si", 0.1667, 0.8333, 0.3962], ["Si", 0.0, 0.0, 0.3962], ["Si", 0.1667, 0.3333, 0.3962], ["Si", 0.3333, 0.6667, 0.3962], ["Si", 0.3333, 0.1667, 0.3962], ["Si", 0.5, 0.5, 0.3962], ["Si", 0.6667, 0.8333, 0.3962], ["Si", 0.5, 1.0, 0.3962], ["Si", 0.6667, 0.3333, 0.3962], ["Si", 0.8333, 0.6667, 0.3962], ["Si", 0.8333, 0.1667, 0.3962], ["C", 0.1667, 0.6667, 0.3818], ["C", 0.3333, 0.0, 0.3818], ["C", 0.1667, 0.1667, 0.3818], ["C", 0.3333, 0.5, 0.3818], ["C", 0.5, 0.8333, 0.3818], ["C", 0.5, 0.3333, 0.3818], ["C", 0.6667, 0.6667, 0.3818], ["C", 0.8333, 0.0, 0.3818], ["C", 0.6667, 0.1667, 0.3818], ["C", 0.8333, 0.5, 0.3818], ["C", 0.0, 0.8333, 0.3818], ["C", 0.0, 0.3333, 0.3818], ["H", 0.1667, 0.6667, 0.3574], ["H", 0.3333, 0.0, 0.3574], ["H", 0.1667, 0.1667, 0.3574], ["H", 0.3333, 0.5, 0.3574], ["H", 0.5, 0.8333, 0.3574], ["H", 0.5, 0.3333, 0.3574], ["H", 0.6667, 0.6667, 0.3574], ["H", 0.8333, 0.0, 0.3574], ["H", 0.6667, 0.1667, 0.3574], ["H", 0.8333, 0.5, 0.3574], ["H", 0.0, 0.8333, 0.3574], ["H", 0.0, 0.3333, 0.3574], ["Si", 0.0054, 0.4959, 0.9996], ["Si", 0.1639, 0.8328, 0.9982], ["Si", 0.9963, 0.9948, 0.0017], ["Si", 0.1655, 0.3336, 0.0028], ["Si", 0.3354, 0.6691, 0.9988], ["Si", 0.3316, 0.1681, 0.9978], ["Si", 0.4984, 0.4999, 0.9991], ["Si", 0.6669, 0.8328, 0.0007], ["Si", 0.4977, 0.9971, 0.9988], ["Si", 0.6669, 0.3298, 0.9995], ["Si", 0.8277, 0.6614, 0.9982], ["Si", 0.8326, 0.1664, 0.0006], ["C", 0.1672, 0.6675, 0.0132], ["C", 0.3311, 0.0005, 0.0129], ["C", 0.166, 0.1652, 0.0141], ["C", 0.3338, 0.5015, 0.0145], ["C", 0.5001, 0.8335, 0.0142], ["C", 0.4992, 0.3326, 0.013], ["C", 0.6648, 0.6643, 0.0142], ["C", 0.8325, 0.9993, 0.0152], ["C", 0.6638, 0.1634, 0.0142], ["C", 0.836, 0.4978, 0.0126], ["C", 0.9967, 0.8277, 0.0139], ["C", 0.999, 0.3315, 0.0158], ["Si", 0.1667, 0.6671, 0.057], ["Si", 0.333, 0.0003, 0.0568], ["Si", 0.167, 0.1663, 0.0576], ["Si", 0.3341, 0.5011, 0.0576], ["Si", 0.4999, 0.8335, 0.0573], ["Si", 0.4996, 0.3329, 0.0569], ["Si", 0.6663, 0.6661, 0.0573], ["Si", 0.833, 0.9999, 0.0579], ["Si", 0.6657, 0.1658, 0.0574], ["Si", 0.8341, 0.4999, 0.0568], ["Si", 0.9992, 0.8316, 0.0572], ["Si", 0.9995, 0.3332, 0.0583], ["C", 0.1667, 0.5, 0.0718], ["C", 0.3333, 0.8333, 0.0718], ["C", 0.1667, 1.0, 0.0718], ["C", 0.3333, 0.3333, 0.0718], ["C", 0.5, 0.6667, 0.0718], ["C", 0.5, 0.1667, 0.0718], ["C", 0.6667, 0.5, 0.0718], ["C", 0.8333, 0.8333, 0.0718], ["C", 0.6667, 1.0, 0.0718], ["C", 0.8333, 0.3333, 0.0718], ["C", 0.0, 0.6667, 0.0718], ["C", 0.0, 0.1667, 0.0718], ["Si", 0.1667, 0.5, 0.1151], ["Si", 0.3333, 0.8333, 0.1151], ["Si", 0.1667, 1.0, 0.1151], ["Si", 0.3333, 0.3333, 0.1151], ["Si", 0.5, 0.6667, 0.1151], ["Si", 0.5, 0.1667, 0.1151], ["Si", 0.6667, 0.5, 0.1151], ["Si", 0.8333, 0.8333, 0.1151], ["Si", 0.6667, 1.0, 0.1151], ["Si", 0.8333, 0.3333, 0.1151], ["Si", 0.0, 0.6667, 0.1151], ["Si", 0.0, 0.1667, 0.1151], ["C", 0.1667, 0.6667, 0.1295], ["C", 0.3333, 0.0, 0.1295], ["C", 0.1667, 0.1667, 0.1295], ["C", 0.3333, 0.5, 0.1295], ["C", 0.5, 0.8333, 0.1295], ["C", 0.5, 0.3333, 0.1295], ["C", 0.6667, 0.6667, 0.1295], ["C", 0.8333, 0.0, 0.1295], ["C", 0.6667, 0.1667, 0.1295], ["C", 0.8333, 0.5, 0.1295], ["C", 0.0, 0.8333, 0.1295], ["C", 0.0, 0.3333, 0.1295], ["Si", 0.1667, 0.6667, 0.1727], ["Si", 0.3333, 0.0, 0.1727], ["Si", 0.1667, 0.1667, 0.1727], ["Si", 0.3333, 0.5, 0.1727], ["Si", 0.5, 0.8333, 0.1727], ["Si", 0.5, 0.3333, 0.1727], ["Si", 0.6667, 0.6667, 0.1727], ["Si", 0.8333, 0.0, 0.1727], ["Si", 0.6667, 0.1667, 0.1727], ["Si", 0.8333, 0.5, 0.1727], ["Si", 0.0, 0.8333, 0.1727], ["Si", 0.0, 0.3333, 0.1727], ["C", 1.0, 0.5, 0.1869], ["C", 0.1667, 0.8333, 0.1869], ["C", 0.0, 0.0, 0.1869], ["C", 0.1667, 0.3333, 0.1869], ["C", 0.3333, 0.6667, 0.1869], ["C", 0.3333, 0.1667, 0.1869], ["C", 0.5, 0.5, 0.1869], ["C", 0.6667, 0.8333, 0.1869], ["C", 0.5, 1.0, 0.1869], ["C", 0.6667, 0.3333, 0.1869], ["C", 0.8333, 0.6667, 0.1869], ["C", 0.8333, 0.1667, 0.1869], ["Si", 1.0, 0.5, 0.2302], ["Si", 0.1667, 0.8333, 0.2302], ["Si", 0.0, 0.0, 0.2302], ["Si", 0.1667, 0.3333, 0.2302], ["Si", 0.3333, 0.6667, 0.2302], ["Si", 0.3333, 0.1667, 0.2302], ["Si", 0.5, 0.5, 0.2302], ["Si", 0.6667, 0.8333, 0.2302], ["Si", 0.5, 1.0, 0.2302], ["Si", 0.6667, 0.3333, 0.2302], ["Si", 0.8333, 0.6667, 0.2302], ["Si", 0.8333, 0.1667, 0.2302], ["C", 0.1667, 0.6667, 0.2447], ["C", 0.3333, 0.0, 0.2447], ["C", 0.1667, 0.1667, 0.2447], ["C", 0.3333, 0.5, 0.2447], ["C", 0.5, 0.8333, 0.2447], ["C", 0.5, 0.3333, 0.2447], ["C", 0.6667, 0.6667, 0.2447], ["C", 0.8333, 0.0, 0.2447], ["C", 0.6667, 0.1667, 0.2447], ["C", 0.8333, 0.5, 0.2447], ["C", 0.0, 0.8333, 0.2447], ["C", 0.0, 0.3333, 0.2447], ["H", 0.1667, 0.6667, 0.2691], ["H", 0.3333, 0.0, 0.2691], ["H", 0.1667, 0.1667, 0.2691], ["H", 0.3333, 0.5, 0.2691], ["H", 0.5, 0.8333, 0.2691], ["H", 0.5, 0.3333, 0.2691], ["H", 0.6667, 0.6667, 0.2691], ["H", 0.8333, 0.0, 0.2691], ["H", 0.6667, 0.1667, 0.2691], ["H", 0.8333, 0.5, 0.2691], ["H", 0.0, 0.8333, 0.2691], ["H", 0.0, 0.3333, 0.2691], ["O", 0.3514, 0.6757, 0.6633], ["O", 0.5549, 0.3415, 0.9111], ["Sc", 0.5642, 0.4131, 0.7603], ["Sc", 0.9808, 0.9653, 0.8171], ["O", 0.4992, 0.2101, 0.7804], ["Sc", 0.4985, 0.8592, 0.8116], ["O", 0.1656, 0.3474, 0.9649], ["Sc", 0.0743, 0.5151, 0.8817], ["O", 0.4264, 0.1906, 0.8419], ["O", 0.0274, 0.1102, 0.9147], ["O", 0.3148, 0.6772, 0.8268], ["Sc", 0.4362, 0.0214, 0.7543], ["O", 0.6856, 0.1471, 0.9033], ["O", 0.6769, 0.3412, 0.6643], ["O", 0.6915, 0.5562, 0.7895], ["O", 0.0291, 0.479, 0.9619], ["O", 0.9911, 0.0119, 0.6644], ["O", 0.5042, 0.4982, 0.6649], ["O", 0.4858, 0.9907, 0.9611], ["Sc", 0.5086, 0.3839, 0.8688], ["O", 0.3477, 0.8978, 0.7911], ["O", 0.0298, 0.6575, 0.786], ["O", 0.2692, 0.6968, 0.8941], ["O", 0.0206, 0.5204, 0.6651], ["O", 0.4547, 0.5055, 0.839], ["Sc", 0.2611, 0.9978, 0.6938], ["O", 0.4504, 0.5425, 0.9031], ["Sc", 0.2457, 0.4196, 0.8156], ["Sc", 0.9637, 0.4418, 0.7632], ["Sc", 0.8678, 0.8191, 0.8798], ["O", 0.7302, 0.8778, 0.9046], ["O", 0.1657, 0.947, 0.8282], ["O", 0.8397, 0.6796, 0.666], ["Sc", 0.0832, 0.7881, 0.7498], ["O", 0.6822, 0.4144, 0.7232], ["O", 0.0106, 0.6023, 0.7252], ["O", 0.1324, 0.416, 0.9184], ["Sc", 0.8503, 0.4574, 0.6966], ["Sc", 0.8492, 0.5554, 0.8199], ["O", 0.6767, 0.8377, 0.9633], ["O", 0.1291, 0.4213, 0.7777], ["Sc", 0.1778, 0.7547, 0.8198], ["Sc", 0.3112, 0.8133, 0.9335], ["O", 0.5857, 0.8, 0.8494], ["Sc", 0.4785, 0.6194, 0.7002], ["B", 0.8135, 0.2689, 0.8948], ["O", 0.3396, 0.1693, 0.6639], ["O", 0.1883, 0.8326, 0.6645], ["Sc", 0.2656, 0.0415, 0.8707], ["Sc", 0.6338, 0.6674, 0.8172], ["Sc", 0.3924, 0.6325, 0.8678], ["Sc", 0.3044, 0.1587, 0.8033], ["Sc", 0.2, 0.6654, 0.6962], ["Sc", 0.6252, 0.6784, 0.9307], ["Sc", 0.6286, 0.2363, 0.819], ["Sc", 0.9962, 0.1886, 0.6913], ["Sc", 0.8407, 0.8394, 0.6929], ["O", 0.866, 0.4089, 0.9046], ["Sc", 0.2524, 0.3895, 0.7457], ["O", 0.0223, 0.6097, 0.8481], ["Sc", 0.7185, 0.0087, 0.8678], ["O", 0.2617, 0.8517, 0.7254], ["O", 0.1846, 0.0318, 0.7635], ["O", 0.4551, 0.131, 0.7139], ["O", 0.8826, 0.9268, 0.7782], ["O", 0.1657, 0.8421, 0.9601], ["O", 0.2802, 0.2298, 0.8893], ["O", 0.3378, 0.6796, 0.9617], ["O", 0.8843, 0.3049, 0.7204], ["O", 0.6809, 0.7218, 0.7214], ["O", 0.3222, 0.1752, 0.9592], ["B", 0.1017, 0.4155, 0.9481], ["O", 0.989, 0.9814, 0.9644], ["O", 0.8233, 0.0139, 0.7136], ["O", 0.5236, 0.9812, 0.6624], ["O", 0.1229, 0.1785, 0.73], ["O", 0.8297, 0.1709, 0.6645], ["O", 0.5681, 0.7563, 0.7852], ["O", 0.7459, 0.6323, 0.9018], ["O", 0.0733, 0.9005, 0.8927], ["O", 0.3491, 0.0047, 0.9092], ["O", 0.2792, 0.5579, 0.7195], ["O", 0.6867, 0.4113, 0.8462], ["Sc", 0.5272, 0.159, 0.9312], ["O", 0.6667, 0.3218, 0.9623], ["Sc", 0.3277, 0.3687, 0.9291], ["Sc", 0.8467, 0.0213, 0.9395], ["O", 0.646, 0.8336, 0.6624], ["O", 0.5244, 0.8519, 0.7057], ["O", 0.0482, 0.929, 0.7195], ["O", 0.8959, 0.2453, 0.8739], ["O", 0.6276, 0.031, 0.754], ["Sc", 0.5129, 0.3313, 0.6925], ["B", 0.5495, 0.8775, 0.676], ["B", 0.1111, 0.0509, 0.7396], ["O", 0.1831, 0.4319, 0.8592], ["O", 0.4906, 0.5018, 0.9613], ["O", 0.6274, 0.0579, 0.8323], ["O", 0.8041, 0.6446, 0.9611], ["O", 0.4394, 0.4275, 0.7237], ["O", 0.354, 0.3612, 0.7823], ["Sc", 0.755, 0.4836, 0.9289], ["O", 0.8388, 0.1706, 0.9637], ["Sc", 0.077, 0.2128, 0.8735], ["O", 0.8414, 0.7489, 0.835], ["Sc", 0.6987, 0.1078, 0.712], ["Sc", 0.7123, 0.881, 0.7528], ["Sc", 0.1413, 0.0097, 0.9326], ["O", 0.1556, 0.3247, 0.6645], ["O", 0.8156, 0.3713, 0.7951], ["O", 0.15, 0.196, 0.8252], ["O", 0.9044, 0.0115, 0.8551]]}, "structure_after_r2scan": {"lattice_angstrom": [[9.228, 5.328, 0.0], [-9.228, 5.328, 0.0], [0.0, 0.0, 43.744]], "sites_fractional": [["Si", 0.0029, 0.5031, 0.6282], ["Si", 0.1687, 0.8333, 0.6268], ["Si", 0.0014, 0.0021, 0.6274], ["Si", 0.1653, 0.3329, 0.6276], ["Si", 0.3379, 0.6711, 0.625], ["Si", 0.3335, 0.167, 0.6258], ["Si", 0.4995, 0.4997, 0.6276], ["Si", 0.6637, 0.8319, 0.625], ["Si", 0.5037, 0.9989, 0.6258], ["Si", 0.6668, 0.3336, 0.6276], ["Si", 0.8339, 0.668, 0.6291], ["Si", 0.8327, 0.1682, 0.6265], ["C", 0.1686, 0.6673, 0.6125], ["C", 0.3359, 0.0001, 0.6126], ["C", 0.1667, 0.1672, 0.6123], ["C", 0.3333, 0.5006, 0.6132], ["C", 0.5014, 0.8346, 0.6101], ["C", 0.501, 0.3345, 0.6127], ["C", 0.6672, 0.6661, 0.613], ["C", 0.8333, 0.0001, 0.6128], ["C", 0.6667, 0.1679, 0.6125], ["C", 0.8345, 0.5015, 0.6139], ["C", 0.0009, 0.8342, 0.6135], ["C", 0.0001, 0.3353, 0.6128], ["Si", 0.1666, 0.6664, 0.5691], ["Si", 0.3338, 0.9998, 0.5691], ["Si", 0.1663, 0.1665, 0.5691], ["Si", 0.3331, 0.4997, 0.5693], ["Si", 0.5001, 0.8336, 0.5679], ["Si", 0.5004, 0.3338, 0.5692], ["Si", 0.6669, 0.6661, 0.5694], ["Si", 0.8336, 0.9999, 0.5692], ["Si", 0.6665, 0.1671, 0.5691], ["Si", 0.8335, 0.5003, 0.5699], ["Si", 0.9999, 0.8334, 0.5696], ["Si", 0.9999, 0.3339, 0.5694], ["C", 0.1667, 0.5, 0.5546], ["C", 0.3333, 0.8333, 0.5546], ["C", 0.1667, 1.0, 0.5546], ["C", 0.3333, 0.3333, 0.5546], ["C", 0.5, 0.6667, 0.5546], ["C", 0.5, 0.1667, 0.5546], ["C", 0.6667, 0.5, 0.5546], ["C", 0.8333, 0.8333, 0.5546], ["C", 0.6667, 1.0, 0.5546], ["C", 0.8333, 0.3333, 0.5546], ["C", 0.0, 0.6667, 0.5546], ["C", 0.0, 0.1667, 0.5546], ["Si", 0.1667, 0.5, 0.5114], ["Si", 0.3333, 0.8333, 0.5114], ["Si", 0.1667, 1.0, 0.5114], ["Si", 0.3333, 0.3333, 0.5114], ["Si", 0.5, 0.6667, 0.5114], ["Si", 0.5, 0.1667, 0.5114], ["Si", 0.6667, 0.5, 0.5114], ["Si", 0.8333, 0.8333, 0.5114], ["Si", 0.6667, 1.0, 0.5114], ["Si", 0.8333, 0.3333, 0.5114], ["Si", 0.0, 0.6667, 0.5114], ["Si", 0.0, 0.1667, 0.5114], ["C", 0.1667, 0.6667, 0.4969], ["C", 0.3333, 0.0, 0.4969], ["C", 0.1667, 0.1667, 0.4969], ["C", 0.3333, 0.5, 0.4969], ["C", 0.5, 0.8333, 0.4969], ["C", 0.5, 0.3333, 0.4969], ["C", 0.6667, 0.6667, 0.4969], ["C", 0.8333, 0.0, 0.4969], ["C", 0.6667, 0.1667, 0.4969], ["C", 0.8333, 0.5, 0.4969], ["C", 0.0, 0.8333, 0.4969], ["C", 0.0, 0.3333, 0.4969], ["Si", 0.1667, 0.6667, 0.4538], ["Si", 0.3333, 0.0, 0.4538], ["Si", 0.1667, 0.1667, 0.4538], ["Si", 0.3333, 0.5, 0.4538], ["Si", 0.5, 0.8333, 0.4538], ["Si", 0.5, 0.3333, 0.4538], ["Si", 0.6667, 0.6667, 0.4538], ["Si", 0.8333, 0.0, 0.4538], ["Si", 0.6667, 0.1667, 0.4538], ["Si", 0.8333, 0.5, 0.4538], ["Si", 0.0, 0.8333, 0.4538], ["Si", 0.0, 0.3333, 0.4538], ["C", 1.0, 0.5, 0.4395], ["C", 0.1667, 0.8333, 0.4395], ["C", 0.0, 0.0, 0.4395], ["C", 0.1667, 0.3333, 0.4395], ["C", 0.3333, 0.6667, 0.4395], ["C", 0.3333, 0.1667, 0.4395], ["C", 0.5, 0.5, 0.4395], ["C", 0.6667, 0.8333, 0.4395], ["C", 0.5, 1.0, 0.4395], ["C", 0.6667, 0.3333, 0.4395], ["C", 0.8333, 0.6667, 0.4395], ["C", 0.8333, 0.1667, 0.4395], ["Si", 1.0, 0.5, 0.3962], ["Si", 0.1667, 0.8333, 0.3962], ["Si", 0.0, 0.0, 0.3962], ["Si", 0.1667, 0.3333, 0.3962], ["Si", 0.3333, 0.6667, 0.3962], ["Si", 0.3333, 0.1667, 0.3962], ["Si", 0.5, 0.5, 0.3962], ["Si", 0.6667, 0.8333, 0.3962], ["Si", 0.5, 1.0, 0.3962], ["Si", 0.6667, 0.3333, 0.3962], ["Si", 0.8333, 0.6667, 0.3962], ["Si", 0.8333, 0.1667, 0.3962], ["C", 0.1667, 0.6667, 0.3818], ["C", 0.3333, 0.0, 0.3818], ["C", 0.1667, 0.1667, 0.3818], ["C", 0.3333, 0.5, 0.3818], ["C", 0.5, 0.8333, 0.3818], ["C", 0.5, 0.3333, 0.3818], ["C", 0.6667, 0.6667, 0.3818], ["C", 0.8333, 0.0, 0.3818], ["C", 0.6667, 0.1667, 0.3818], ["C", 0.8333, 0.5, 0.3818], ["C", 0.0, 0.8333, 0.3818], ["C", 0.0, 0.3333, 0.3818], ["H", 0.1667, 0.6667, 0.3574], ["H", 0.3333, 0.0, 0.3574], ["H", 0.1667, 0.1667, 0.3574], ["H", 0.3333, 0.5, 0.3574], ["H", 0.5, 0.8333, 0.3574], ["H", 0.5, 0.3333, 0.3574], ["H", 0.6667, 0.6667, 0.3574], ["H", 0.8333, 0.0, 0.3574], ["H", 0.6667, 0.1667, 0.3574], ["H", 0.8333, 0.5, 0.3574], ["H", 0.0, 0.8333, 0.3574], ["H", 0.0, 0.3333, 0.3574], ["Si", 0.004, 0.495, 0.9989], ["Si", 0.1626, 0.8336, 0.9986], ["Si", 0.9947, 0.9972, 0.0011], ["Si", 0.1646, 0.3335, 0.0013], ["Si", 0.3374, 0.6699, 0.9977], ["Si", 0.3297, 0.1667, 0.9985], ["Si", 0.5005, 0.5007, 0.999], ["Si", 0.6663, 0.8305, 0.0017], ["Si", 0.4966, 0.9977, 0.9988], ["Si", 0.6648, 0.3308, 0.9993], ["Si", 0.8329, 0.6619, 0.9989], ["Si", 0.8311, 0.1668, 0.0008], ["C", 0.1676, 0.6674, 0.0122], ["C", 0.3306, 0.0001, 0.0132], ["C", 0.1648, 0.1661, 0.0138], ["C", 0.3337, 0.5012, 0.0133], ["C", 0.4998, 0.8335, 0.0141], ["C", 0.4979, 0.3327, 0.0132], ["C", 0.6667, 0.6635, 0.0143], ["C", 0.8309, 0.9994, 0.0153], ["C", 0.6628, 0.1645, 0.0139], ["C", 0.8354, 0.496, 0.0131], ["C", 0.9975, 0.831, 0.014], ["C", 0.9993, 0.3313, 0.0153], ["Si", 0.1669, 0.6669, 0.0566], ["Si", 0.3328, 0.0002, 0.0569], ["Si", 0.1666, 0.1666, 0.0574], ["Si", 0.3338, 0.5008, 0.0571], ["Si", 0.4995, 0.8334, 0.0573], ["Si", 0.4994, 0.3331, 0.0569], ["Si", 0.6666, 0.6656, 0.0574], ["Si", 0.8328, 0.9999, 0.0579], ["Si", 0.6655, 0.166, 0.0572], ["Si", 0.834, 0.499, 0.0568], ["Si", 0.9994, 0.8324, 0.0572], ["Si", 0.9996, 0.333, 0.0579], ["C", 0.1667, 0.5, 0.0718], ["C", 0.3333, 0.8333, 0.0718], ["C", 0.1667, 1.0, 0.0718], ["C", 0.3333, 0.3333, 0.0718], ["C", 0.5, 0.6667, 0.0718], ["C", 0.5, 0.1667, 0.0718], ["C", 0.6667, 0.5, 0.0718], ["C", 0.8333, 0.8333, 0.0718], ["C", 0.6667, 1.0, 0.0718], ["C", 0.8333, 0.3333, 0.0718], ["C", 0.0, 0.6667, 0.0718], ["C", 0.0, 0.1667, 0.0718], ["Si", 0.1667, 0.5, 0.1151], ["Si", 0.3333, 0.8333, 0.1151], ["Si", 0.1667, 1.0, 0.1151], ["Si", 0.3333, 0.3333, 0.1151], ["Si", 0.5, 0.6667, 0.1151], ["Si", 0.5, 0.1667, 0.1151], ["Si", 0.6667, 0.5, 0.1151], ["Si", 0.8333, 0.8333, 0.1151], ["Si", 0.6667, 1.0, 0.1151], ["Si", 0.8333, 0.3333, 0.1151], ["Si", 0.0, 0.6667, 0.1151], ["Si", 0.0, 0.1667, 0.1151], ["C", 0.1667, 0.6667, 0.1295], ["C", 0.3333, 0.0, 0.1295], ["C", 0.1667, 0.1667, 0.1295], ["C", 0.3333, 0.5, 0.1295], ["C", 0.5, 0.8333, 0.1295], ["C", 0.5, 0.3333, 0.1295], ["C", 0.6667, 0.6667, 0.1295], ["C", 0.8333, 0.0, 0.1295], ["C", 0.6667, 0.1667, 0.1295], ["C", 0.8333, 0.5, 0.1295], ["C", 0.0, 0.8333, 0.1295], ["C", 0.0, 0.3333, 0.1295], ["Si", 0.1667, 0.6667, 0.1727], ["Si", 0.3333, 0.0, 0.1727], ["Si", 0.1667, 0.1667, 0.1727], ["Si", 0.3333, 0.5, 0.1727], ["Si", 0.5, 0.8333, 0.1727], ["Si", 0.5, 0.3333, 0.1727], ["Si", 0.6667, 0.6667, 0.1727], ["Si", 0.8333, 0.0, 0.1727], ["Si", 0.6667, 0.1667, 0.1727], ["Si", 0.8333, 0.5, 0.1727], ["Si", 0.0, 0.8333, 0.1727], ["Si", 0.0, 0.3333, 0.1727], ["C", 1.0, 0.5, 0.1869], ["C", 0.1667, 0.8333, 0.1869], ["C", 0.0, 0.0, 0.1869], ["C", 0.1667, 0.3333, 0.1869], ["C", 0.3333, 0.6667, 0.1869], ["C", 0.3333, 0.1667, 0.1869], ["C", 0.5, 0.5, 0.1869], ["C", 0.6667, 0.8333, 0.1869], ["C", 0.5, 1.0, 0.1869], ["C", 0.6667, 0.3333, 0.1869], ["C", 0.8333, 0.6667, 0.1869], ["C", 0.8333, 0.1667, 0.1869], ["Si", 1.0, 0.5, 0.2302], ["Si", 0.1667, 0.8333, 0.2302], ["Si", 0.0, 0.0, 0.2302], ["Si", 0.1667, 0.3333, 0.2302], ["Si", 0.3333, 0.6667, 0.2302], ["Si", 0.3333, 0.1667, 0.2302], ["Si", 0.5, 0.5, 0.2302], ["Si", 0.6667, 0.8333, 0.2302], ["Si", 0.5, 1.0, 0.2302], ["Si", 0.6667, 0.3333, 0.2302], ["Si", 0.8333, 0.6667, 0.2302], ["Si", 0.8333, 0.1667, 0.2302], ["C", 0.1667, 0.6667, 0.2447], ["C", 0.3333, 0.0, 0.2447], ["C", 0.1667, 0.1667, 0.2447], ["C", 0.3333, 0.5, 0.2447], ["C", 0.5, 0.8333, 0.2447], ["C", 0.5, 0.3333, 0.2447], ["C", 0.6667, 0.6667, 0.2447], ["C", 0.8333, 0.0, 0.2447], ["C", 0.6667, 0.1667, 0.2447], ["C", 0.8333, 0.5, 0.2447], ["C", 0.0, 0.8333, 0.2447], ["C", 0.0, 0.3333, 0.2447], ["H", 0.1667, 0.6667, 0.2691], ["H", 0.3333, 0.0, 0.2691], ["H", 0.1667, 0.1667, 0.2691], ["H", 0.3333, 0.5, 0.2691], ["H", 0.5, 0.8333, 0.2691], ["H", 0.5, 0.3333, 0.2691], ["H", 0.6667, 0.6667, 0.2691], ["H", 0.8333, 0.0, 0.2691], ["H", 0.6667, 0.1667, 0.2691], ["H", 0.8333, 0.5, 0.2691], ["H", 0.0, 0.8333, 0.2691], ["H", 0.0, 0.3333, 0.2691], ["O", 0.3666, 0.7031, 0.6631], ["O", 0.5113, 0.341, 0.9116], ["Sc", 0.531, 0.3985, 0.7612], ["Sc", 0.9394, 0.9612, 0.8164], ["O", 0.4594, 0.1942, 0.7825], ["Sc", 0.4456, 0.8523, 0.81], ["O", 0.1605, 0.3425, 0.9626], ["Sc", 0.0371, 0.5068, 0.8831], ["O", 0.3894, 0.2007, 0.8437], ["O", 0.9444, 0.0348, 0.9079], ["O", 0.2753, 0.6949, 0.8302], ["Sc", 0.4119, 0.0245, 0.7512], ["O", 0.6425, 0.1573, 0.9002], ["O", 0.6633, 0.3309, 0.6655], ["O", 0.6475, 0.5488, 0.7905], ["O", 0.0268, 0.475, 0.9615], ["O", 0.9997, 0.0076, 0.6658], ["O", 0.4937, 0.4937, 0.6653], ["O", 0.4818, 0.9931, 0.961], ["Sc", 0.4811, 0.3978, 0.8672], ["O", 0.2794, 0.8779, 0.784], ["O", 0.9867, 0.647, 0.7873], ["O", 0.2353, 0.6802, 0.8969], ["O", 0.0123, 0.5199, 0.6659], ["O", 0.4209, 0.511, 0.8371], ["Sc", 0.2113, 0.9967, 0.6929], ["O", 0.4073, 0.5236, 0.9012], ["Sc", 0.2092, 0.4036, 0.8163], ["Sc", 0.9288, 0.4364, 0.764], ["Sc", 0.8484, 0.834, 0.8819], ["O", 0.642, 0.8808, 0.9058], ["O", 0.1373, 0.9469, 0.8305], ["O", 0.8305, 0.674, 0.6668], ["Sc", 0.0847, 0.7917, 0.7539], ["O", 0.6588, 0.4049, 0.7241], ["O", 0.9991, 0.6034, 0.7268], ["O", 0.0661, 0.3663, 0.9163], ["Sc", 0.8347, 0.4619, 0.6972], ["Sc", 0.8093, 0.5539, 0.8203], ["O", 0.6712, 0.8274, 0.9643], ["O", 0.0962, 0.4143, 0.7778], ["Sc", 0.1275, 0.7499, 0.8225], ["Sc", 0.2998, 0.8131, 0.9337], ["O", 0.55, 0.8007, 0.8453], ["Sc", 0.4578, 0.6064, 0.7008], ["B", 0.7734, 0.2769, 0.8934], ["O", 0.3331, 0.1637, 0.6631], ["O", 0.1771, 0.833, 0.6644], ["Sc", 0.239, 0.0368, 0.8723], ["Sc", 0.6175, 0.6985, 0.812], ["Sc", 0.3579, 0.6284, 0.8664], ["Sc", 0.2642, 0.1468, 0.8049], ["Sc", 0.1827, 0.6699, 0.6972], ["Sc", 0.5573, 0.6876, 0.9293], ["Sc", 0.5909, 0.2363, 0.8207], ["Sc", 0.9927, 0.1831, 0.6902], ["Sc", 0.8146, 0.8287, 0.6936], ["O", 0.8259, 0.4154, 0.9043], ["Sc", 0.2235, 0.3847, 0.7463], ["O", 0.9803, 0.5979, 0.8491], ["Sc", 0.6724, 0.0054, 0.867], ["O", 0.244, 0.8597, 0.7225], ["O", 0.094, 0.0101, 0.7721], ["O", 0.3806, 0.1406, 0.7191], ["O", 0.782, 0.8923, 0.7862], ["O", 0.1601, 0.8422, 0.9605], ["O", 0.2184, 0.1917, 0.8969], ["O", 0.3526, 0.6843, 0.96], ["O", 0.8626, 0.3041, 0.7192], ["O", 0.6596, 0.7127, 0.7222], ["O", 0.3192, 0.1708, 0.9599], ["B", 0.0748, 0.3914, 0.9465], ["O", 0.9831, 0.995, 0.9638], ["O", 0.8082, 0.0077, 0.7131], ["O", 0.5192, 0.9775, 0.6638], ["O", 0.0978, 0.1689, 0.7309], ["O", 0.8297, 0.1675, 0.6639], ["O", 0.4992, 0.7445, 0.7808], ["O", 0.7087, 0.6583, 0.9065], ["O", 0.0496, 0.8775, 0.8927], ["O", 0.3261, 0.9989, 0.9101], ["O", 0.2532, 0.5483, 0.7176], ["O", 0.6547, 0.4131, 0.8482], ["Sc", 0.5031, 0.1603, 0.9326], ["O", 0.6527, 0.3247, 0.9618], ["Sc", 0.3353, 0.3515, 0.9303], ["Sc", 0.8067, 0.0062, 0.94], ["O", 0.637, 0.8237, 0.663], ["O", 0.5004, 0.8289, 0.7063], ["O", 0.0183, 0.9164, 0.7232], ["O", 0.8578, 0.2492, 0.8734], ["O", 0.6017, 0.0384, 0.7474], ["Sc", 0.4901, 0.3253, 0.6933], ["B", 0.5055, 0.8415, 0.675], ["B", 0.0652, 0.0368, 0.743], ["O", 0.1496, 0.4301, 0.8589], ["O", 0.4995, 0.5051, 0.9607], ["O", 0.5655, 0.0476, 0.8323], ["O", 0.83, 0.6464, 0.9622], ["O", 0.4157, 0.4244, 0.7249], ["O", 0.3155, 0.3438, 0.7825], ["Sc", 0.7202, 0.4988, 0.9307], ["O", 0.8345, 0.171, 0.9637], ["Sc", 0.0329, 0.2062, 0.8764], ["O", 0.8158, 0.7514, 0.8358], ["Sc", 0.6936, 0.1058, 0.7055], ["Sc", 0.654, 0.8693, 0.7498], ["Sc", 0.1172, 0.995, 0.9316], ["O", 0.153, 0.3222, 0.6646], ["O", 0.7733, 0.3658, 0.7952], ["O", 0.1146, 0.1904, 0.828], ["O", 0.8592, 0.0093, 0.8536]]}, "definitions": "The barrier for holes is the channel's valence edge less the insulator's, and that for electrons is the insulator's conduction edge less the channel's. By our own rule, the glass's valence edge passes over one filled level for every 20 anions, which in oxides usually puts it 0.2 to 0.7 eV under the highest, and with nitrogen can put it further. Its conduction edge passes over up to as many empty levels that are spread over fewer than ten atoms.", "run_times": ["r²SCAN and HSE06 on the channel's crystal (8 atoms): 8 s on 16 vCPUs (Intel Xeon).", "melt, quench and vibrations of the glass with PET-MAD, 6 runs (105 atoms): 1,580 to 1,895 s each on 4 vCPUs (AMD EPYC).", "r²SCAN relaxation of the glass in the DFT code, 6 runs (105 atoms): 182 to 604 s each on 16 vCPUs (AMD EPYC, Intel Xeon).", "levels of the glass in the DFT code, once with HSE06 and twice with dielectric-dependent PBE0, 6 runs (105 atoms): 257 to 541 s each on 16 vCPUs (AMD EPYC, Intel Xeon).", "melt and quench of the insulator on the channel with PET-MAD, 10 runs (280 atoms): 697 to 3,211 s each on 16 vCPUs (AMD EPYC, Intel Xeon).", "r²SCAN relaxation of the stack in the DFT code, 10 runs (376 atoms): 186 to 417 s each on 16 vCPUs (Intel Xeon)."]}